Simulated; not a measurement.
{"formula": "YScCo2Al", "space_group": "Imm2", "property": "magnetic moments under pressure", "method": {"name": "r²SCAN, from cells of slightly less and more volume with the shape and atoms relaxed, at 0 K", "program": "dft", "known_error": "In our tests of r²SCAN on three strongly magnetic metals, the net moment's fall with pressure was within 12% of the measured one in two of them, but three times too small in YFe₂, and in 29 crystals whose d ln m/d ln V was 1 or more, another meta-GGA found no magnetic order in half, and typically differed by a factor of two in the rest."}, "notes": ["The remaining notes are on the crystal's structure and ground state.", "r²SCAN puts the magnetic metals Cr, Fe and Co too low in energy beside many of their compounds, so one that has been made can seem unstable, most of all where that element is among its competing phases.", "r²SCAN can give a metal moments that are too large, or that the real one lacks, and can choose the wrong order."], "structure": {"cell": {"a": 4.065, "b": 5.242, "c": 8.161}, "sites": [["Y", "2a", 0, 0, 0], ["Sc", "2a", 0, 0, 0.4122], ["Co", "4d", 0, 0.2845, 0.7091], ["Al", "2b", 0, 0.5, 0.2048]], "relaxed_in": "r²SCAN", "starting_structure": "a calculated one from the Open Quantum Materials Database"}, "values": {"log_moment_slope_with_log_volume": 3.44, "hydrostatic_bulk_modulus_GPa": 91.1}, "ground_state": {"method": "r²SCAN", "program": "dft", "energy_above_hull_meV_per_atom": 60, "magnetic_order": "antiferromagnetic"}, "notes_on_the_results": {"notes": ["With 2% less and more volume (steps of 0.02 in ln V), and the shape and atoms relaxed, in the same magnetic order, the pressure changes by +1.92 and −1.73 GPa, which is a bulk modulus of 91.1 GPa. Each 1% of volume changes a by 0.16%, b by 0.27% and c by 0.57%.", "The integral of the spin density's size, which is 0.63 μB per atom, changes by −6.89% when squeezed and by +6.88% when stretched, so d ln m/d ln V is 3.44."]}, "run_times": {"this_property": ["r²SCAN relaxation in a fixed cell, 9 runs (10 atoms, 480 k-points, spin-polarised): from 1.7 min (2 steps) to 4.0 min (4 steps) on 16 vCPUs (Intel Xeon), summing to 23 min."]}}